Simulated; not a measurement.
{"formula": "HfTa2", "space_group": "P6_3/mmc", "property": "Bader charges", "method": {"name": "r²SCAN, with Bader's analysis of the density", "program": "our DFT code", "known_error": "In our tests on over 100 crystals, our DFT code's and VASP's mean charges of an element differed by 0.01 e in the median, and by about 0.3 e at most, in perchlorates, where our DFT code's match a calculation with all the electrons."}, "notes": ["Sites are numbered by element in the order of the structure's list, and are given only where an element's atoms differ by 0.05 e or more.", "A Bader charge is not an oxidation state: in a salt it's usually smaller, and in an alloy it also counts how the atoms share the space.", "Our own script averages the atoms' charges, and gives any maximum of the density on a bond between two like atoms of a non-metal or metalloid to those atoms.", "Electrons between the atoms, as in an electride, count as an atom's unless the density has a maximum there.", "The values leave out spin–orbit coupling."], "structure": {"cell": {"a": 5.537, "c": 8.902}, "sites": [["Hf", "4f", "1/3", "2/3", 0.0631], ["Ta", "2a", 0, 0, 0], ["Ta", "6h", 0.8292, 0.6584, 0.25]], "relaxed_in": "r²SCAN", "starting_structure": "a calculated one from the Open Quantum Materials Database"}, "values": {"mean_charges_e": {"Hf": 1.23, "Ta": -0.61}, "charges_of_unlike_sites_e": {"Ta1": -0.68, "Ta2": -0.59}, "mean_basin_volumes_Å3": {"Hf": 16.4, "Ta": 21.3}}, "ground_state": {"method": "r²SCAN", "program": "our DFT code", "energy_above_hull_meV_per_atom": 70, "magnetic_order": "none"}, "run_times": {"this_property": ["Our DFT code, r²SCAN single point with Bader charges (12 atoms, 486 k-points): 54 s on 4 vCPUs (Intel Xeon)."]}}